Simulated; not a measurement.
{"series": "cyclo[CCCCHCH]* → CCHCHCC*, on the clean faces of conductors", "what_changes": "the face", "about": "These values are gathered from the members' own records, and the series may have further members that aren't given here. A pair of members is compared in the methods that have both. The methods disagree on it if two put it in opposite orders, each by more than any stated margin, and it's otherwise too close to tell if one is within that margin. Signs are counted likewise. A percentage is null where the mean size is within the margin. Agreement between methods doesn't show that they're right.", "quantities": [{"quantity": "the reaction's energy, in eV", "methods_and_checks": ["Plane-wave PAW DFT. rev-vdW-DF2 made the structures and vibrations, from starts that learned potentials proposed, and r²SCAN+rVV10, optB88-vdW and RPBE are single points on those structures. optB88-vdW is close kin to rev-vdW-DF2, so their agreement shows little, and RPBE has no dispersion, so it binds large fragments too weakly. A star marks what is adsorbed. Each fragment is alone in its cell on a clean face, where a film that grows is crowded and rough. Energies are electronic, with no zero-point energy unless they say so. Against 9 binding energies of H, O and small molecules on Ru, Rh and Ir, derived from measurements, the mean absolute error was 0.33 eV (29% of the mean size) in rev-vdW-DF2, 0.49 (43%) in r²SCAN+rVV10, 0.33 (29%) in optB88-vdW and 0.29 (25%) in RPBE. In rev-vdW-DF2, all of them were too strong. RPBE's error is mostly that of NH₃ and two alkanes, which it binds too weakly or not at all. In rev-vdW-DF2, 7 differences between them of over 0.2 eV (0.61 on average) were 25% off, and 100% had the right sign. So rev-vdW-DF2 missed our pass mark (0.2 eV and 25%, with differences under 50% off and 85% right in sign). Trends between faces are barely tested. No measured case had a halogen, a precursor or a large ligand, or was on Mo or a compound."], "members": [{"member": "D0₂₃-ZrAl₃(110)", "rev-vdW-DF2": 0.28, "r²SCAN+rVV10": 0.16, "optB88-vdW": 0.21, "RPBE": 0.3}, {"member": "IrAl(110)", "rev-vdW-DF2": -0.85, "r²SCAN+rVV10": -0.89, "optB88-vdW": -0.96, "RPBE": -0.99}, {"member": "Ru(10-15)", "rev-vdW-DF2": -1.17, "r²SCAN+rVV10": -1.26, "optB88-vdW": -1.15, "RPBE": -1.08}, {"member": "RuAl(100)", "rev-vdW-DF2": 0.52, "r²SCAN+rVV10": 0.55, "optB88-vdW": 0.52, "RPBE": 0.66}, {"member": "ScSi(010)", "rev-vdW-DF2": 0.82, "r²SCAN+rVV10": 0.88, "optB88-vdW": 0.79, "RPBE": 0.9}, {"member": "Ti₅Si₃(0001)", "note": "cyclo[CCCCHCH]* has no spin in r²SCAN+rVV10, which would make the slab a stronger magnet. Its energy includes rev-vdW-DF2's change with spin less the clean slab's, of 0.00 eV. cyclo[CCCCHCH]* had the program's warning on its electronic state: unconfirmed state. CCHCHCC* has no spin in r²SCAN+rVV10, which would make the slab a stronger magnet. Its energy includes rev-vdW-DF2's change with spin less the clean slab's, of -0.01 eV.", "rev-vdW-DF2": 0.89, "r²SCAN+rVV10": 0.9, "optB88-vdW": 0.86, "RPBE": 0.93}], "agreement": {"margin": 0.05, "all methods but RPBE": {"on_each_member's_sign": {"agree": 6, "disagree": 0}, "on_each_pair's_order": {"agree": 14, "disagree": 0, "too_close_to_tell": 1}}, "all methods": {"on_each_member's_sign": {"agree": 6, "disagree": 0}, "on_each_pair's_order": {"agree": 14, "disagree": 0, "too_close_to_tell": 1}}, "r²SCAN+rVV10 against rev-vdW-DF2": {"on_each_member's_sign": {"agree": 6, "disagree": 0}, "on_each_pair's_order": {"agree": 14, "disagree": 0, "too_close_to_tell": 1}, "mean_difference": -0.025, "mean_absolute_difference_as_percent_of_the_mean_size": 7.7, "mean_absolute_difference_in_changes_between_members_as_percent_of_their_mean_size": 8.4}, "optB88-vdW against rev-vdW-DF2": {"on_each_member's_sign": {"agree": 6, "disagree": 0}, "on_each_pair's_order": {"agree": 15, "disagree": 0}, "mean_difference": -0.0367, "mean_absolute_difference_as_percent_of_the_mean_size": 5.7, "mean_absolute_difference_in_changes_between_members_as_percent_of_their_mean_size": 5.5}, "RPBE against rev-vdW-DF2": {"on_each_member's_sign": {"agree": 6, "disagree": 0}, "on_each_pair's_order": {"agree": 14, "disagree": 0, "too_close_to_tell": 1}, "mean_difference": 0.0383, "mean_absolute_difference_as_percent_of_the_mean_size": 11.3, "mean_absolute_difference_in_changes_between_members_as_percent_of_their_mean_size": 10.6}}}, {"quantity": "the barrier, as the rise from the reactants to the highest of them, the top and the products, in eV", "methods_and_checks": ["Plane-wave PAW DFT. rev-vdW-DF2 made the structures and vibrations, from starts that learned potentials proposed, and r²SCAN+rVV10, optB88-vdW and RPBE are single points on those structures. optB88-vdW is close kin to rev-vdW-DF2, so their agreement shows little, and RPBE has no dispersion, so it binds large fragments too weakly. A star marks what is adsorbed. Each fragment is alone in its cell on a clean face, where a film that grows is crowded and rough. Energies are electronic, with no zero-point energy unless they say so. Against 15 barriers of small molecules on Ru, Rh, Ir and NiAl, derived from measurements (three are those of functionals that match molecular beams, one of them RPBE), the mean absolute error was 0.41 eV (46% of the mean size) in rev-vdW-DF2, 0.50 (55%) in r²SCAN+rVV10, 0.35 (39%) in optB88-vdW and 0.16 (18%) in RPBE. On average rev-vdW-DF2 put the 7 from the gas 0.56 eV (77%) too low, the 5 splittings on the surface 0.29 eV (31%) too low and the 3 recombinations 0.28 eV (22%) too high. In rev-vdW-DF2, 29 differences between them of over 0.2 eV (0.87 on average) were 58% off, and 86% had the right sign. So rev-vdW-DF2 missed our pass mark (0.2 eV and 25%, with differences under 50% off and 85% right in sign). RPBE met it. Trends between faces are barely tested. No measured case had a halogen, a precursor or a large ligand, or was on Mo or a silicide."], "members": [{"member": "D0₂₃-ZrAl₃(110)", "rev-vdW-DF2": 0.92, "r²SCAN+rVV10": 0.97, "optB88-vdW": 0.86, "RPBE": 0.9}, {"member": "IrAl(110)", "rev-vdW-DF2": 0.83, "r²SCAN+rVV10": 0.84, "optB88-vdW": 0.8, "RPBE": 0.81}, {"member": "Ru(10-15)", "rev-vdW-DF2": 0.18, "r²SCAN+rVV10": 0.2, "optB88-vdW": 0.18, "RPBE": 0.19}, {"member": "RuAl(100)", "rev-vdW-DF2": 1.53, "r²SCAN+rVV10": 1.47, "optB88-vdW": 1.62, "RPBE": 1.66}, {"member": "ScSi(010)", "rev-vdW-DF2": 1.04, "r²SCAN+rVV10": 1.15, "optB88-vdW": 1.02, "RPBE": 1.13}, {"member": "Ti₅Si₃(0001)", "note": "cyclo[CCCCHCH]* has no spin in r²SCAN+rVV10, which would make the slab a stronger magnet. Its energy includes rev-vdW-DF2's change with spin less the clean slab's, of 0.00 eV. cyclo[CCCCHCH]* had the program's warning on its electronic state: unconfirmed state. CCHCHCC* has no spin in r²SCAN+rVV10, which would make the slab a stronger magnet. Its energy includes rev-vdW-DF2's change with spin less the clean slab's, of -0.01 eV. The top has no spin in r²SCAN+rVV10, which would make the slab a stronger magnet. Its energy includes rev-vdW-DF2's change with spin less the clean slab's, of -0.02 eV. The top had the program's warning on its electronic state: unconfirmed state.", "rev-vdW-DF2": 1.37, "r²SCAN+rVV10": 1.45, "optB88-vdW": 1.32, "RPBE": 1.34}], "agreement": {"margin": 0.05, "all methods but RPBE": {"on_each_member's_sign": {"agree": 6, "disagree": 0}, "on_each_pair's_order": {"agree": 14, "disagree": 0, "too_close_to_tell": 1}}, "all methods": {"on_each_member's_sign": {"agree": 6, "disagree": 0}, "on_each_pair's_order": {"agree": 14, "disagree": 0, "too_close_to_tell": 1}}, "r²SCAN+rVV10 against rev-vdW-DF2": {"on_each_member's_sign": {"agree": 6, "disagree": 0}, "on_each_pair's_order": {"agree": 14, "disagree": 0, "too_close_to_tell": 1}, "mean_difference": 0.035, "mean_absolute_difference_as_percent_of_the_mean_size": 5.6, "mean_absolute_difference_in_changes_between_members_as_percent_of_their_mean_size": 12.8}, "optB88-vdW against rev-vdW-DF2": {"on_each_member's_sign": {"agree": 6, "disagree": 0}, "on_each_pair's_order": {"agree": 15, "disagree": 0}, "mean_difference": -0.0117, "mean_absolute_difference_as_percent_of_the_mean_size": 4.3, "mean_absolute_difference_in_changes_between_members_as_percent_of_their_mean_size": 10.7}, "RPBE against rev-vdW-DF2": {"on_each_member's_sign": {"agree": 6, "disagree": 0}, "on_each_pair's_order": {"agree": 15, "disagree": 0}, "mean_difference": 0.0267, "mean_absolute_difference_as_percent_of_the_mean_size": 5.1, "mean_absolute_difference_in_changes_between_members_as_percent_of_their_mean_size": 13.7}}}]}